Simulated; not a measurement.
{"formula": "RbLiBe2Br6", "space_group": "R-3", "property": "band gap", "method": {"name": "HSE06, without phonons or spin–orbit coupling, but for the values that name the coupling", "program": "dft"}, "notes": ["HSE06's band edges were sought on its k-mesh, at points where the ground state's bands lie at or near their edges, and where its own levels pointed to a narrower gap. So a place that symmetry doesn't fix is usually taken from those bands, and is only rough.", "Coordinates of k are in the reciprocal axes of the conventional cell."], "values": {"band_gap_eV": 6.03, "gap_type": "indirect, but nearly direct", "valence_top_at": "near k = (0.52, −0.43, 0.17)", "conduction_bottom_at": "Γ", "least_direct_gap_eV": 6.05, "least_direct_gap_at": "Γ", "band_gap_with_spin_orbit_eV": 5.94}, "structure": {"cell": {"a": 6.89, "c": 22.255}, "sites": [["Rb", "3a", 0, 0, 0], ["Li", "3b", 0, 0, 0.5], ["Be", "6c", 0, 0, 0.236], ["Br", "18f", 0.0107, 0.3918, 0.9066]], "relaxed_in": "r²SCAN+rVV10", "starting_structure": "a calculated one from the Alexandria database"}, "ground_state": {"method": "r²SCAN+rVV10", "program": "dft", "energy_above_hull_meV_per_atom": 72, "band_gap_eV": 5.37, "magnetic_order": "none"}, "notes_on_the_results": {"notes": ["The gap with spin–orbit coupling is HSE06's, less the 0.09 eV that the coupling takes from the gap in r²SCAN on this structure.", "In r²SCAN the coupling makes the gap direct."], "on_the_method": {"known_error": "In our tests on 19 halides to which it gave over 6 eV, HSE06 was 2 eV narrower than the measured gap on average."}}, "run_times": {"this_property": ["HSE06 single point with band energies (10 atoms, 25 k-points, bands at 4 k-points): 19 s on 16 vCPUs (Intel Xeon).", "r²SCAN single point, 2 runs (10 atoms): 6 s (36 k-points) and 13 s (196 k-points) on 4 vCPUs (Intel Xeon).", "r²SCAN single point with band energies, 2 runs (10 atoms, 36 k-points): 13 s (bands at 26 k-points) and 18 s (bands at 51 k-points) on 4 vCPUs (Intel Xeon).", "r²SCAN+SOC single point with band energies (10 atoms, 36 k-points, with a search for the band edges over many further k-points): 10 s on 16 vCPUs (Intel Xeon).", "Together these used 11 vCPU-minutes.", "Of these, the runs added for a study of the band edges with spin–orbit coupling (methods run: r²SCAN, r²SCAN+SOC) used 6.0 vCPU-minutes.", "A calculation may also rest on runs that weren't added for it."]}}